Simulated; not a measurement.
{"formula": "BaSrZn", "space_group": "P4/mmm", "property": "relaxed structure and formation energy", "method": {"name": "r²SCAN", "program": "dft", "known_error": "On layered and molecular crystals in our tests, it missed measured formation enthalpies by 0.09 eV per atom on average, and without dispersion forces made volumes 4% too large. Its competing phases and elements may have used any of our builds. Put on one zero, their energies agreed within 0.13 meV per atom in nine of ten, but about one magnetic run in fifty ended in another state."}, "notes": ["A learned potential took the relaxation's first steps, and DFT finished it. No distortion of lower symmetry was looked for, except any that an order of spins or orbitals brings, so the crystal may be unstable against one.", "The hull is built from a list of measured and predicted phases of these elements, in the same method. Most of those were relaxed by a learned potential and then loosely by DFT, which in a few left the potential's cell as it was.", "The states at the Fermi level are averaged over about 0.1 eV.", "A label such as Zn1 counts that element's sites, in the structure's order.", "The formation energy is relative to bcc Ba, fcc Sr (ferromagnetic in r²SCAN, unlike the real metal; the moments lower that metal by about 8 meV per Sr atom) and hcp Zn."], "caution": "Some of these results are doubtful; see the notes after them.", "values": {"formation_energy_eV_per_atom": -0.135, "energy_above_hull_meV_per_atom": 7, "cohesive_energy_eV_per_atom": 1.9, "band_gap_eV": 0.0, "states_at_fermi_level_per_eV_per_atom": 0.73, "unenhanced_sommerfeld_coefficient_mJ_per_K2_per_mol_of_atoms": 1.73, "density_g_per_cm3": 3.95, "volume_Å3_per_atom": 40.72, "magnetic_order": "antiferromagnetic", "kind_of_order_is_decided_in_this_method": true, "net_moment_μB_per_formula_unit": 0.0, "dimensions_of_bonding": 2, "is_polar": false, "nearest_neighbours_Å": {"Sr–Zn": 3.41, "Ba–Zn": 3.46}, "neighbours": {"Ba": "4 Zn at 3.46 Å and 5 Ba (1 at 3.87 and 4 at 4.05 Å)", "Sr": "4 Zn at 3.41 Å and 5 Sr (1 at 3.71 and 4 at 4.05 Å)", "Zn1": "8 Sr at 3.41 Å [cube]", "Zn2": "8 Ba at 3.46 Å [cube]"}, "lowest_mixture_of_other_formulas": [{"formula": "Ba2Zn", "space_group": "I4/mmm", "share_of_atoms": 0.486, "formation_energy_eV_per_atom": -0.149, "structure_is_from": "the Materials Project"}, {"formula": "SrZn", "space_group": "Pnma", "share_of_atoms": 0.343, "formation_energy_eV_per_atom": -0.201, "structure_is_from": "the Materials Project"}, {"formula": "BaSr17", "space_group": "C2/m", "share_of_atoms": 0.171, "formation_energy_eV_per_atom": -0.006, "structure_is_by_analogy": true}], "energy_above_that_mixture_meV_per_atom": 7}, "structure": {"cell": {"a": 4.053, "c": 14.873}, "sites": [["Ba", "2g", 0, 0, 0.3698], ["Sr", "2h", 0.5, 0.5, 0.1246], ["Zn", "1a", 0, 0, 0], ["Zn", "1d", 0.5, 0.5, 0.5]], "relaxed_in": "r²SCAN", "before_relaxation": {"source": "a calculated one from the Open Quantum Materials Database", "space_group": "P4/mmm", "cell": {"a": 4.068, "c": 14.463}, "sites": [["Ba", "2g", 0, 0, 0.3648], ["Sr", "2h", 0.5, 0.5, 0.1291], ["Zn", "1a", 0, 0, 0], ["Zn", "1d", 0.5, 0.5, 0.5]]}}, "notes_on_the_results": {"notes": ["The strongest bonds, judged by their lengths, form layers, and the shortest contact between those is Ba–Sr at 4.64 Å.", "Another structure of this formula, one from OQMD in space group P4/nmm, lies 1 meV per atom above the crystal, which counts as a tie, and has nearly the same volume.", "Only some starts reach its moments, and DFT often gives such a metal moments that the real one lacks, so this one's may not be real."]}, "run_times": {"relaxation_and_ground_state": ["The learned potential PET-MAD, first guess at the structure, which DFT may not use (6 atoms): 11 s on 4 vCPUs (Intel Xeon).", "r²SCAN single point, 9 runs: from 11 s (6 atoms, 144 k-points, light settings) to 2.1 min (12 atoms, 72 k-points, spin-polarised, light settings) on 4 vCPUs (Intel Xeon), summing to 6.9 min.", "r²SCAN relaxation (6 atoms, 243 k-points, 6 steps): 28 s on 4 vCPUs (Intel Xeon).", "r²SCAN relaxation, 2 runs: 10 s (6 atoms, 392 k-points, 4 steps) and 1.8 min (12 atoms, 196 k-points, spin-polarised, 3 steps) on 16 vCPUs.", "r²SCAN single point with band energies (12 atoms, 196 k-points, bands at 70 k-points, spin-polarised): 34 s on 16 vCPUs (AMD EPYC).", "Together these used 71 vCPU-minutes."]}}